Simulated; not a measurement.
{"material": "amorphous Nb₀.₈Ti₀.₂O₂.₄ on monolayer WS₂", "family": "amorphous insulators on monolayer channels", "design": {"channel": "WS2", "host": "Nb", "guest": "Ti", "share": 0.2, "nitrogen": 0}, "what": "one periodic stack of amorphous Nb₀.₈Ti₀.₂O₂.₄ and monolayer WS₂, with two interfaces", "formula": "Nb24Ti6W12H8O76S24", "method": "A stack is periodic, with one perfect trigonal prismatic sheet of 12 formula units between the two faces of a film of the insulator. The film was melted and quenched alone by the learned potential PET-MAD, with every mass set to 25 u, and four hydrogens on each face, which extra anions balance (two H₂O in an oxide). Restraints kept it within 21 Å, the anions apart, and each hydrogen on an anion near its face. That potential, with D3's dispersion, laid the sheet on the film and set the stack's height. Then r²SCAN+rVV10 relaxed its atoms for up to about eight steps at Γ, and r²SCAN at one other k-point lined up the sheet and the film's middle by the potentials at their atoms. The insulator's edges are medians over 6 cells of the glass alone, which PET-MAD quenched and r²SCAN relaxed. They are from PBE0 with 1/ε∞ of exact exchange, in one snapshot of PET-MAD's zero-point and 300 K vibrations. The sheet is cut from the 2H crystal, as r²SCAN+rVV10 relaxes that. Its edges are the free sheet's in HSE06, each moved as spin–orbit coupling moves r²SCAN's. The code is our DFT code, but for the crystal, the spin–orbit shifts and the glass's ε∞, which are VASP's.", "check_against_measurements": {"summary": "This method failed its check, against 20 barriers for holes by photoemission on MoS₂ and WS₂ of one or more layers. A change of insulator was 1.31 eV off (root mean square), where 0.5 was allowed and predicting no change gives 1.28. The values were 1.0 eV off, and the worst, one each of TiO₂ and ZnO, 2.5 eV. Three changes of channel on silica were 0.95 eV off, against 0.57. Six conduction edges by internal photoemission were from 0.4 eV too low to 1.4 eV too high. These figures are from before hydrogen was tethered to the anions in the melt. The channel's gap, which the barrier for electrons subtracts, is unchecked, as are the density, the permittivity and the bonds.", "properties": {}}, "caveats": ["The barriers rest on the dipoles of the film's faces, which the potential and the assumed amount of hydrogen set, and the standard errors leave that out. The potential feels no long-range field, and nothing keeps a film unpolarised. So a stack's barriers are for the film's middle, between faces whose own can differ by 2 eV. An insulator that is grown on a sheet may meet it quite differently, and its screening of the sheet's gap isn't included.", "A stack has a gap if r²SCAN gives it over 0.3 eV at its one k-point. The others are averaged in, and the mean is unsound if they are the majority.", "By our own rule, a cell is partly crystallised if its cations' strongest Bragg peak is over half a perfect crystal's. Glassy ones have 0.15 to 0.4 of it, and some lie between.", "The hybrid's gaps of these glasses can miss those of real films by about 2 eV either way. Silica's is 9.9 eV against a measured 8.9 (Afanas'ev and Stesmans, 2000).", "The quick quench leaves defects in some films, such as molecules of water, or silicon with under four anions."], "this_stack": {"electron_barrier_ev": 0.006, "hole_barrier_ev": 3.199, "r2scan_gap_at_one_k_point_ev": 1.547}, "mean_of_all_stacks": {"electron_barrier_ev": -0.095, "hole_barrier_ev": 3.3, "percent_with_a_gap": 100.0}, "partly_crystallised": false, "strongest_bragg_peak_of_the_cations": 0.374, "closest_pair_across_without_hydrogen": {"atoms": "S–O", "angstrom": 2.78}, "hydrogens_on_no_anion": 0, "oxygens_with_two_or_more_hydrogens": 3, "quench_ps": 14.7, "structure_from_learned_potential": {"lattice_angstrom": [[10.97, 0.0, 0.0], [-5.485, 9.5, 0.0], [0.0, 0.0, 23.717]], "sites_fractional": [["W", 0.1666, 0.6726, 0.0655], ["S", 0.8336, 0.34, 0.9996], ["S", 0.8335, 0.3406, 0.1311], ["W", 0.3336, 0.0065, 0.0663], ["S", 0.0005, 0.6738, 0.9998], ["S", 0.0007, 0.6731, 0.1315], ["W", 0.1673, 0.1729, 0.0664], ["S", 0.8339, 0.8393, 0.9998], ["S", 0.8328, 0.8405, 0.1314], ["W", 0.333, 0.5061, 0.0662], ["S", 0.0012, 0.1735, 0.0], ["S", 1.0, 0.1727, 0.1308], ["W", 0.501, 0.8395, 0.0656], ["S", 0.167, 0.5061, 1.0], ["S", 0.1663, 0.5065, 0.1317], ["W", 0.5003, 0.34, 0.0663], ["S", 0.1675, 0.0068, 0.0005], ["S", 0.1664, 0.0057, 0.1321], ["W", 0.6672, 0.6727, 0.0657], ["S", 0.3322, 0.3395, 0.0014], ["S", 0.3336, 0.3403, 0.1324], ["W", 0.8333, 0.0062, 0.0652], ["S", 0.4999, 0.6719, 0.9999], ["S", 0.5008, 0.673, 0.1311], ["W", 0.6674, 0.1737, 0.0655], ["S", 0.3339, 0.8403, 0.0001], ["S", 0.3345, 0.8393, 0.1312], ["W", 0.8335, 0.5067, 0.0655], ["S", 0.4997, 0.1729, 0.0007], ["S", 0.5009, 0.1733, 0.1319], ["W", 0.0001, 0.8395, 0.0661], ["S", 0.6663, 0.5058, 0.0001], ["S", 0.6674, 0.507, 0.1318], ["W", 0.9998, 0.3401, 0.0657], ["S", 0.6668, 0.0066, 0.9995], ["S", 0.668, 0.0078, 0.1307], ["O", 0.4905, 0.678, 0.7519], ["O", 0.3451, 0.2513, 0.4317], ["O", 0.656, 0.1914, 0.6005], ["O", 0.3399, 0.7737, 0.4669], ["O", 0.5138, 0.1931, 0.8122], ["Nb", 0.6359, 0.8993, 0.2993], ["Nb", 0.8012, 0.1426, 0.7445], ["O", 0.5102, 0.557, 0.8439], ["O", 0.2187, 0.3062, 0.6959], ["Nb", 0.4799, 0.0382, 0.7649], ["Nb", 0.2993, 0.1847, 0.3581], ["O", 0.7268, 0.7398, 0.5525], ["O", 0.4391, 0.9574, 0.5559], ["O", 0.3571, 0.3375, 0.3069], ["O", 0.6544, 0.0832, 0.3097], ["O", 0.7827, 0.3597, 0.329], ["Nb", 0.3439, 0.2295, 0.5126], ["O", 0.6042, 0.4085, 0.6469], ["Nb", 0.6877, 0.5708, 0.7025], ["O", 0.62, 0.6816, 0.6615], ["O", 0.8061, 0.4837, 0.7288], ["O", 0.9525, 0.2633, 0.7056], ["Nb", 0.6333, 0.025, 0.5634], ["O", 0.9503, 0.0656, 0.4668], ["O", 0.0435, 0.6195, 0.8039], ["Nb", 0.9868, 0.2137, 0.527], ["O", 0.8324, 0.9458, 0.2941], ["Ti", 0.1414, 0.4138, 0.6584], ["Ti", 0.4921, 0.0525, 0.3537], ["O", 0.8204, 0.5994, 0.3452], ["O", 0.6221, 0.6856, 0.304], ["O", 0.5016, 0.4261, 0.5196], ["O", 0.0976, 0.0217, 0.7478], ["O", 0.5812, 0.8692, 0.6179], ["O", 0.6043, 0.9992, 0.7954], ["O", 0.6779, 0.3325, 0.4591], ["O", 0.84, 0.6384, 0.6393], ["O", 0.4596, 0.8381, 0.3477], ["O", 0.8276, 0.0307, 0.578], ["O", 0.7089, 0.9023, 0.3916], ["Nb", 0.9926, 0.694, 0.4018], ["Nb", 0.9917, 0.624, 0.6158], ["O", 0.3991, 0.1888, 0.5872], ["O", 0.3268, 0.7002, 0.8248], ["O", 0.2881, 0.0369, 0.4946], ["O", 0.1094, 0.1193, 0.3627], ["Ti", 0.2308, 0.6071, 0.3255], ["O", 0.0307, 0.3727, 0.4876], ["O", 0.8371, 0.2861, 0.803], ["Nb", 0.5296, 0.8445, 0.4306], ["O", 0.5329, 0.2412, 0.3586], ["O", 0.329, 0.5549, 0.3731], ["Nb", 0.5312, 0.2225, 0.643], ["O", 0.3139, 0.2739, 0.8079], ["O", 0.5285, 0.6737, 0.4576], ["O", 0.2024, 0.7186, 0.2567], ["O", 0.0211, 0.4887, 0.645], ["O", 0.3989, 0.8533, 0.7063], ["O", 0.1823, 0.2245, 0.526], ["O", 0.3198, 0.5511, 0.6345], ["O", 0.9018, 0.1792, 0.3742], ["O", 0.8891, 0.219, 0.2399], ["O", 0.4722, 0.3315, 0.9076], ["Nb", 0.4381, 0.7066, 0.6847], ["O", 0.3081, 0.0199, 0.3396], ["Ti", 0.4508, 0.5234, 0.3312], ["Nb", 0.7618, 0.8582, 0.6173], ["O", 0.7619, 0.9663, 0.6976], ["O", 0.1368, 0.7, 0.3603], ["O", 0.7978, 0.2002, 0.5189], ["O", 0.7272, 0.4707, 0.8454], ["Nb", 0.2654, 0.8604, 0.5118], ["Ti", 0.9207, 0.0228, 0.3952], ["O", 0.7723, 0.6166, 0.4513], ["O", 0.6298, 0.9338, 0.4957], ["O", 0.0616, 0.2976, 0.5978], ["O", 0.3523, 0.5878, 0.2701], ["Nb", 0.5156, 0.3606, 0.8375], ["O", 0.9298, 0.9087, 0.6552], ["O", 0.0949, 0.74, 0.6901], ["O", 0.3885, 0.1434, 0.7051], ["O", 0.9505, 0.8515, 0.3756], ["Nb", 0.8325, 0.7656, 0.3067], ["O", 0.6296, 0.1515, 0.7076], ["Nb", 0.8975, 0.927, 0.7365], ["O", 0.8044, 0.7364, 0.7538], ["Ti", 0.8587, 0.3888, 0.4911], ["O", 0.2871, 0.9128, 0.7871], ["O", 0.1521, 0.7649, 0.5748], ["O", 0.8812, 0.0488, 0.7889], ["O", 0.913, 0.4979, 0.422], ["O", 0.5532, 0.8444, 0.2338], ["Nb", 0.8592, 0.4653, 0.7985], ["Nb", 0.6317, 0.6076, 0.4944], ["Nb", 0.2602, 0.1956, 0.7385], ["O", 0.5223, 0.0256, 0.4234], ["O", 0.9267, 0.7623, 0.2486], ["O", 0.0854, 0.7807, 0.4667], ["Nb", 0.1943, 0.7308, 0.7493], ["O", 0.8967, 0.5099, 0.5473], ["Nb", 0.6901, 0.4181, 0.3886], ["O", 0.5519, 0.4548, 0.7506], ["O", 0.0725, 0.4416, 0.3154], ["O", 0.2284, 0.5884, 0.7211], ["Nb", 0.8883, 0.2784, 0.3149], ["O", 0.5568, 0.4832, 0.3823], ["H", 0.9159, 0.1507, 0.2293], ["H", 0.1274, 0.7412, 0.2576], ["H", 0.2335, 0.7252, 0.2181], ["H", 0.4169, 0.6686, 0.2466], ["H", 0.4417, 0.5582, 0.8691], ["H", 0.3713, 0.7832, 0.8481], ["H", 0.4026, 0.7025, 0.8009], ["H", 0.5057, 0.6002, 0.8073]]}, "structure_after_r2scan": {"lattice_angstrom": [[10.97, 0.0, 0.0], [-5.485, 9.5, 0.0], [0.0, 0.0, 23.717]], "sites_fractional": [["W", 0.1584, 0.668, 0.0648], ["S", 0.8256, 0.3358, 0.9983], ["S", 0.8252, 0.336, 0.1306], ["W", 0.3256, 0.002, 0.0655], ["S", 0.9924, 0.669, 0.9986], ["S", 0.9923, 0.6684, 0.1311], ["W", 0.1593, 0.1683, 0.0654], ["S", 0.8257, 0.8347, 0.9986], ["S", 0.8252, 0.8357, 0.1311], ["W", 0.3246, 0.5014, 0.0654], ["S", 0.9931, 0.1688, 0.9988], ["S", 0.992, 0.1678, 0.1303], ["W", 0.4934, 0.8355, 0.0649], ["S", 0.1588, 0.5017, 0.9987], ["S", 0.1578, 0.5014, 0.1314], ["W", 0.492, 0.3353, 0.0653], ["S", 0.1594, 0.0021, 0.9991], ["S", 0.1586, 0.0012, 0.1317], ["W", 0.6591, 0.6684, 0.065], ["S", 0.3244, 0.3352, 0.9998], ["S", 0.3255, 0.3353, 0.1319], ["W", 0.8251, 0.0015, 0.0643], ["S", 0.4917, 0.6677, 0.9988], ["S", 0.4921, 0.668, 0.1308], ["W", 0.6591, 0.1689, 0.0646], ["S", 0.3259, 0.8356, 0.999], ["S", 0.3263, 0.8346, 0.1308], ["W", 0.8257, 0.5024, 0.0648], ["S", 0.4915, 0.1681, 0.9994], ["S", 0.493, 0.1688, 0.1315], ["W", 0.9923, 0.8352, 0.0652], ["S", 0.6584, 0.5017, 0.9991], ["S", 0.6594, 0.5024, 0.1314], ["W", 0.9919, 0.3355, 0.0648], ["S", 0.6588, 0.002, 0.9981], ["S", 0.6601, 0.0036, 0.1303], ["O", 0.4965, 0.68, 0.7506], ["O", 0.3317, 0.2507, 0.4317], ["O", 0.6635, 0.1952, 0.5991], ["O", 0.3429, 0.7819, 0.4687], ["O", 0.5171, 0.1924, 0.8094], ["Nb", 0.6375, 0.9028, 0.2998], ["Nb", 0.8033, 0.1388, 0.7425], ["O", 0.5134, 0.5555, 0.8435], ["O", 0.2247, 0.3068, 0.6942], ["Nb", 0.4826, 0.0357, 0.7636], ["Nb", 0.2981, 0.1893, 0.3576], ["O", 0.7183, 0.7324, 0.5488], ["O", 0.4406, 0.9568, 0.5614], ["O", 0.3669, 0.3508, 0.3108], ["O", 0.6534, 0.0872, 0.3094], ["O", 0.7785, 0.3599, 0.3329], ["Nb", 0.3439, 0.2292, 0.5127], ["O", 0.6074, 0.4062, 0.6458], ["Nb", 0.6891, 0.5671, 0.7018], ["O", 0.62, 0.6772, 0.66], ["O", 0.8068, 0.4805, 0.7285], ["O", 0.9559, 0.2594, 0.7044], ["Nb", 0.6384, 0.0248, 0.5644], ["O", 0.9557, 0.0668, 0.4653], ["O", 0.0462, 0.6142, 0.8028], ["Nb", 0.9878, 0.2093, 0.5268], ["O", 0.8346, 0.9475, 0.2979], ["Ti", 0.1456, 0.4144, 0.6577], ["Ti", 0.4996, 0.0699, 0.3532], ["O", 0.8224, 0.6024, 0.3472], ["O", 0.6226, 0.6892, 0.3085], ["O", 0.4978, 0.4269, 0.5168], ["O", 0.1022, 0.0228, 0.7441], ["O", 0.5843, 0.8651, 0.6177], ["O", 0.606, 0.9953, 0.7941], ["O", 0.6815, 0.3351, 0.4616], ["O", 0.8397, 0.6381, 0.6376], ["O", 0.46, 0.8379, 0.3481], ["O", 0.8287, 0.0252, 0.577], ["O", 0.7108, 0.9099, 0.3931], ["Nb", 0.9936, 0.7001, 0.4066], ["Nb", 0.9945, 0.6244, 0.6171], ["O", 0.4018, 0.1894, 0.5862], ["O", 0.3322, 0.7014, 0.8239], ["O", 0.304, 0.0428, 0.4922], ["O", 0.1073, 0.1214, 0.3575], ["Ti", 0.2302, 0.6147, 0.3282], ["O", 0.0345, 0.3684, 0.4867], ["O", 0.8365, 0.2821, 0.8009], ["Nb", 0.5306, 0.8515, 0.4285], ["O", 0.5311, 0.252, 0.3621], ["O", 0.324, 0.5577, 0.377], ["Nb", 0.5342, 0.2201, 0.6412], ["O", 0.3154, 0.2726, 0.8067], ["O", 0.5286, 0.6813, 0.4553], ["O", 0.2075, 0.7291, 0.2596], ["O", 0.0241, 0.4897, 0.6472], ["O", 0.4003, 0.8515, 0.7056], ["O", 0.1781, 0.21, 0.5307], ["O", 0.322, 0.5503, 0.6322], ["O", 0.9024, 0.1838, 0.3745], ["O", 0.8876, 0.2259, 0.2417], ["O", 0.4718, 0.3233, 0.9064], ["Nb", 0.4401, 0.7045, 0.6836], ["O", 0.3131, 0.0286, 0.3386], ["Ti", 0.4522, 0.5323, 0.3375], ["Nb", 0.7611, 0.8486, 0.6153], ["O", 0.7649, 0.9619, 0.6959], ["O", 0.1391, 0.7057, 0.3649], ["O", 0.8011, 0.1983, 0.5184], ["O", 0.7288, 0.4695, 0.8442], ["Nb", 0.2718, 0.8661, 0.5151], ["Ti", 0.9234, 0.0264, 0.3934], ["O", 0.7826, 0.62, 0.4527], ["O", 0.6256, 0.9361, 0.4967], ["O", 0.061, 0.2988, 0.5972], ["O", 0.3542, 0.5901, 0.2751], ["Nb", 0.5173, 0.358, 0.8372], ["O", 0.9313, 0.9053, 0.6529], ["O", 0.0949, 0.738, 0.6919], ["O", 0.3937, 0.1415, 0.7038], ["O", 0.9498, 0.8537, 0.3785], ["Nb", 0.8341, 0.7669, 0.3085], ["O", 0.6333, 0.1455, 0.7055], ["Nb", 0.9011, 0.9245, 0.7345], ["O", 0.8061, 0.733, 0.7518], ["Ti", 0.8659, 0.3895, 0.4918], ["O", 0.2895, 0.9117, 0.7864], ["O", 0.1533, 0.7663, 0.5772], ["O", 0.8849, 0.0455, 0.7869], ["O", 0.9174, 0.5004, 0.4236], ["O", 0.5593, 0.8471, 0.2343], ["Nb", 0.8609, 0.4619, 0.7984], ["Nb", 0.6272, 0.6049, 0.4886], ["Nb", 0.2664, 0.1966, 0.737], ["O", 0.531, 0.0349, 0.422], ["O", 0.9328, 0.7665, 0.2517], ["O", 0.0882, 0.7878, 0.4704], ["Nb", 0.198, 0.7288, 0.7496], ["O", 0.9051, 0.5089, 0.5481], ["Nb", 0.6949, 0.426, 0.3929], ["O", 0.5502, 0.4506, 0.7487], ["O", 0.0721, 0.4492, 0.3174], ["O", 0.2338, 0.587, 0.7204], ["Nb", 0.8893, 0.2853, 0.3164], ["O", 0.5608, 0.4944, 0.3926], ["H", 0.9371, 0.182, 0.2254], ["H", 0.124, 0.7388, 0.2573], ["H", 0.2563, 0.7567, 0.2237], ["H", 0.4138, 0.6603, 0.2473], ["H", 0.4536, 0.5659, 0.8706], ["H", 0.375, 0.7812, 0.849], ["H", 0.4092, 0.704, 0.8009], ["H", 0.5093, 0.5994, 0.8072]]}, "definitions": "The barrier for holes is the channel's valence edge less the insulator's, and that for electrons is the insulator's conduction edge less the channel's. By our own rule, the glass's valence edge passes over one filled level for every 20 anions, which in oxides usually puts it 0.2 to 0.7 eV under the highest, and with nitrogen can put it further. Its conduction edge passes over up to as many empty levels that are spread over fewer than ten atoms.", "run_times": ["r²SCAN and HSE06 on the channel in our DFT code, 2 runs (3 to 12 atoms): 22 to 28 s each on 16 vCPUs (AMD EPYC, Intel Xeon).", "melt, quench and vibrations of the glass with PET-MAD, 6 runs (102 atoms): 1,759 to 2,333 s each on 4 vCPUs (AMD EPYC).", "r²SCAN relaxation of the glass in our DFT code, 6 runs (102 atoms): 398 to 823 s each on 16 vCPUs (AMD EPYC).", "levels of the glass in our DFT code, once with HSE06 and twice with dielectric-dependent PBE0, 6 runs (102 atoms): 441 to 710 s each on 16 vCPUs (AMD EPYC).", "melt and quench of the film with PET-MAD, 16 runs (114 atoms): 836 to 2,286 s each on 4 vCPUs (AMD EPYC, Intel Xeon).", "relaxation of the sheet on the film with PET-MAD and D3, 16 runs (150 atoms): 235 to 990 s each on 4 vCPUs (AMD EPYC, Intel Xeon).", "r²SCAN+rVV10 relaxation of the stack in our DFT code, 16 runs (150 atoms): 60 to 110 s each on 16 vCPUs (AMD EPYC)."]}